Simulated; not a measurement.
{"formula": "CoIr5", "space_group": "C2/m", "property": "magnetic ground state among collinear orders", "method": {"name": "r²SCAN", "program": "dft", "known_error": "On metals of V to Ni other than oxides and halides in our tests, it told rightly whether a magnet has a net moment or is an antiferromagnet in 82 of 96, made strong magnets' net moments 14% too large on average, and gave moments to 13 of 22 that have no magnetic order. Its competing phases and elements may have used one too. Put on one zero, their energies agreed within 0.13 meV per atom in nine of ten, but about one magnetic run in fifty ended in another state."}, "notes": ["The moments are spins alone, and a site's is that within a sphere whose radius is about 0.4 of its atom's shortest bond.", "A label such as Ir2 counts that element's sites, in the structure's order.", "The values with spin–orbit coupling rest on a further run, with no atom moved and the spins started along c. All the others leave it out.", "r²SCAN puts the magnetic metals Cr, Fe and Co too low in energy beside many of their compounds, so one that has been made can seem unstable, most of all where that element is among its competing phases.", "r²SCAN can give a metal moments that are too large, or that the real one lacks, and can choose the wrong order."], "caution": "Some of these results are doubtful; see the notes after them.", "values": {"magnetic_order": "antiferromagnetic", "kind_of_order_is_decided_in_this_method": true, "net_moment_μB_per_formula_unit": 0.0, "site_moments_μB": {"Co": [2.0, -2.0], "Ir2": [0.07, -0.07], "Ir3": [0.11, -0.11]}, "with_spin_orbit": {"sizes_of_spin_moments_μB": {"Co": 1.96}}, "without_it_on_the_same_k_points": {"sizes_of_spin_moments_μB": {"Co": 1.98}}, "list_of_orders": [{"order": "the ground state's order (spins opposed in none of the Co–Co pairs at 2.70 Å, half at 5.39 Å, none at 6.00 Å and all at 6.03 Å)", "energy_meV_per_magnetic_atom": -83}, {"order": "spins opposed in none of the Co–Co pairs at 2.70 Å, half at 5.39 Å, half at 6.00 Å and all at 6.03 Å", "energy_meV_per_magnetic_atom": -60}, {"order": "spins opposed in none of the Co–Co pairs at 2.70 Å, half at 5.39 Å, all at 6.00 Å and all at 6.03 Å", "energy_meV_per_magnetic_atom": -60}, {"order": "spins opposed in none of the Co–Co pairs at 2.70 Å, none at 5.39 Å, all at 6.00 Å and none at 6.03 Å", "energy_meV_per_magnetic_atom": -35}, {"order": "parallel spins", "energy_meV_per_magnetic_atom": 0}, {"order": "spins opposed in all of the Co–Co pairs at 2.70 Å, half at 5.39 Å, half at 6.00 Å and none at 6.03 Å", "energy_meV_per_magnetic_atom": 44}]}, "structure": {"cell": {"a": 11.689, "b": 2.698, "c": 5.383, "beta": 103.24}, "sites": [["Co", "2a", 0, 0, 0], ["Ir", "2c", 0, 0, 0.5], ["Ir", "4i", 0.3343, 0, 0.6705], ["Ir", "4i", 0.3344, 0, 0.1648]], "relaxed_in": "r²SCAN", "starting_structure": "a calculated one from the Alexandria database"}, "ground_state": {"method": "r²SCAN", "program": "dft", "energy_above_hull_meV_per_atom": 16}, "notes_on_the_results": {"notes": ["By their coarse meshes of k-points, the list's energies can be several meV off.", "Spins are parallel out to 2.70 Å, and opposed in half of the Co–Co pairs at 5.39 Å and in none at 6.00 Å. The spins form alternating (001) layers, 5.2 Å apart.", "This is the lowest state found from ten collinear starts. The list's distances and energies, per Co, are from rougher runs with fewer k-points, on the structure relaxed from parallel spins. With the two compared states relaxed and with the full k-points, this state lies 89 meV per Co below parallel spins. The list leaves out further states, from −13.4 up."]}}